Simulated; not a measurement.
{"formula": "C16H12N2O", "space_group": "P1", "property": "refractive index and optical absorption", "method": {"name": "r²SCAN+rVV10 by independent particles, moved to HSE06's gap, without excitons, local fields, phonons or spin–orbit coupling", "program": "dft", "known_error": "In our tests on three crystals of molecules or rare-gas atoms the refractive index was 6 to 9% too high, partly because their relaxed cells are denser than the measured ones."}, "notes": ["Local fields, which are strong in a molecule or a molecular ion, would lower the index most along its bonds, and can halve the birefringence, though they hardly changed a carbonate's.", "The onsets rest on HSE06's gap, which is too narrow in such crystals, and leave out excitons, which lower a real edge and so take back much of that error, or reverse it. In our two tests, that gap lay 0.3 and 0.4 eV above the measured edge of absorption.", "Coordinates of k are in the reciprocal axes of the conventional cell.", "The remaining notes are on the crystal's structure and ground state.", "In a crystal of molecules, the gap in r²SCAN+rVV10 was typically 35 to 45% narrower than by G₀W₀ in our tests."], "caution": "The crystal's structure or ground state is in some doubt; see the notes after the results.", "structure": {"cell": {"a": 8.039, "b": 8.186, "c": 11.52, "alpha": 96.02, "beta": 110.62, "gamma": 111.05}, "sites": [["C", "1a", 0, 0, 0], ["C", "1a", 0.017, 0.3381, 0.7958], ["C", "1a", 0.107, 0.303, 0.314], ["C", "1a", 0.1092, 0.0336, 0.3801], ["C", "1a", 0.1799, 0.1725, 0.3264], ["C", "1a", 0.318, 0.7224, 0.644], ["C", "1a", 0.3879, 0.7931, 0.2742], ["C", "1a", 0.4426, 0.8319, 0.1725], ["C", "1a", 0.447, 0.5347, 0.1269], ["C", "1a", 0.4687, 0.9986, 0.1436], ["C", "1a", 0.4747, 0.7058, 0.1001], ["C", "1a", 0.5177, 0.2615, 0.764], ["C", "1a", 0.5232, 0.7368, 0.6955], ["C", "1a", 0.5237, 0.039, 0.0458], ["C", "1a", 0.5319, 0.746, 0.0016], ["C", "1a", 0.5555, 0.9132, -0.0252], ["C", "1a", 0.5828, 0.6351, 0.6278], ["C", "1a", 0.6337, 0.1917, 0.6041], ["C", "1a", 0.6634, 0.8541, 0.8151], ["C", "1a", 0.6714, 0.2592, 0.7308], ["C", "1a", 0.775, 0.6533, 0.679], ["C", "1a", 0.7901, 0.2039, 0.5732], ["C", "1a", 0.8568, 0.8754, 0.8698], ["C", "1a", 0.8648, 0.3347, 0.8286], ["C", "1a", 0.8803, 0.4355, 0.3426], ["C", "1a", 0.8943, 0.8802, 0.4872], ["C", "1a", 0.9035, 0.4133, 0.9562], ["C", "1a", 0.8967, 0.1575, 0.4104], ["C", "1a", 0.9104, 0.7719, 0.7982], ["C", "1a", 0.9624, 0.2976, 0.3558], ["C", "1a", 0.9659, 0.024, 0.4242], ["C", "1a", 0.9811, 0.2753, 0.6692], ["H", "1a", 0.0098, 0.9242, 0.0732], ["H", "1a", 0.0609, 0.7865, 0.8374], ["H", "1a", 0.1019, 0.2815, 0.6459], ["H", "1a", 0.1462, 0.0654, 1.0028], ["H", "1a", 0.1653, 0.3903, 0.8696], ["H", "1a", 0.1609, 0.4105, 0.2712], ["H", "1a", 0.1635, 0.9296, 0.3877], ["H", "1a", 0.2477, 0.6784, 0.7082], ["H", "1a", 0.292, 0.18, 0.293], ["H", "1a", 0.2302, 0.626, 0.5496], ["H", "1a", 0.3163, 0.8535, 0.6349], ["H", "1a", 0.4464, 0.0974, 0.1988], ["H", "1a", 0.4773, 0.5432, 0.5341], ["H", "1a", 0.4859, 0.1354, 0.529], ["H", "1a", 0.5436, 0.1681, 0.0233], ["H", "1a", 0.557, 0.6482, 0.9472], ["H", "1a", 0.7353, 0.3806, 0.2624], ["H", "1a", 0.7354, 0.8236, 0.4555], ["H", "1a", 0.8203, 0.5752, 0.6247], ["H", "1a", 0.9357, 0.771, 0.4677], ["H", "1a", 0.9755, 0.5535, 0.3243], ["H", "1a", 0.8619, 0.4781, 0.4286], ["H", "1a", 0.959, 0.9346, 0.5916], ["H", "1a", 0.9589, 0.1057, 0.0284], ["O", "1a", 0.6074, 0.9637, 0.8804], ["O", "1a", 0.7449, 0.1466, 0.4471], ["N", "1a", 0.3465, 0.7649, 0.359], ["N", "1a", 0.3992, 0.2694, 0.7962], ["N", "1a", 0.4224, 0.3947, 0.1476], ["N", "1a", 0.9345, 0.4815, 0.0595]], "relaxed_in": "r²SCAN+rVV10", "starting_structure": "a measured one from the Crystallography Open Database"}, "values": {"refractive_index_at_long_wavelengths": 1.77, "electronic_permittivity": 3.15, "refractive_index_at_589_nm": 1.83, "refractive_index_at_589_nm_by_polarisation": {"at 56° from a": 1.71, "at 25° from b": 1.77, "at 26° from c": 2.0}, "birefringence_at_long_wavelengths": 0.254, "birefringence_at_589_nm": 0.294, "abbe_number": 17, "onset_of_direct_absorption_at_1_per_μm_eV": 3.81, "onset_above_band_gap_eV": 0.03, "onset_of_direct_absorption_at_10_per_μm_eV": 3.98, "direct_absorption_at_589_nm_per_μm": 0, "efficiency_of_an_ideal_solar_cell_0.5_μm_thick_by_direct_absorption_percent": 0.2}, "ground_state": {"method": "r²SCAN+rVV10", "program": "dft", "energy_above_hull_meV_per_atom": 247, "magnetic_order": "none"}, "notes_on_the_results": {"notes": ["Every transition is moved up by 0.76 eV, which makes the least direct gap 3.81 eV, as in HSE06. The band gap in HSE06 is 3.78 eV, and without phonons nothing is absorbed between the two.", "The transition across r²SCAN+rVV10's least direct gap, at the zone-boundary point k = (0, 0.5, 0), is weak: its Kane energy 2|p|²/m is 0.04 eV, as a mean over polarisations. The first transition at that point whose mean Kane energy is 1 eV or more lies 1.30 eV higher.", "The polarisations' onsets lie close together: their spread, from where one reaches 1 per μm to where all do, is 0.03 eV.", "Up to 11 eV, the mean ε₂, smoothed by 0.1 eV, has peaks of 2.6 at 4.4 eV, 6.2 at 5.2 eV, 7.8 at 5.9 eV and 2.7 at 9.1 eV.", "The remaining notes are on the crystal's structure and ground state.", "The crystal's relaxation moved far from the starting structure.", "Its volume ends 7% smaller than in the measured structure from which it began. The calculation leaves out thermal and zero-point expansion."]}, "run_times": {"this_property": ["HSE06 single point with band energies (62 atoms, 12 k-points, bands at 7 k-points): 34 s on 32 vCPUs (AMD EPYC).", "r²SCAN+rVV10 single point with independent-particle optics (62 atoms, 36 k-points, 245 bands, k·p interpolation between the k-points): 68 s on 16 vCPUs (AMD EPYC).", "r²SCAN+rVV10 single point with independent-particle optics (62 atoms, 36 k-points, 1 k-point for the optics, 88 empty bands): 51 s on 16 vCPUs (AMD EPYC).", "Together these used 50 vCPU-minutes."]}}